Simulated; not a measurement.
{"formula": "Y4Ga2O9", "space_group": "P2_1/c", "property": "lattice thermal conductivity", "of": {"temperature_K": 300}, "method": {"name": "the phonons' Boltzmann equation with three-phonon, four-phonon and isotope scattering, and wave-like tunnelling between branches, on forces from r²SCAN", "program": "The DFT code, phono3py 4.13 and FourPhonon 1.3, with our own scripts for the force constants", "known_error": "In our test of r²SCAN near 300 K on 44 crystals that are bonded in three dimensions, it lay typically 13% above single crystals' measured values and 50% above polycrystals', and one in ten was off by a factor of 2."}, "notes": ["The crystal is taken as perfectly ordered, and any mixing of its elements on one kind of site, as in a solid solution, would usually lower the conductivity, and greatly if their masses differ widely.", "The conductivity is a mean over directions, for the perfect lattice as it is at 0 K, whether or not that survives to this temperature.", "The force constants were fitted to the forces in 70 randomly displaced supercells, with Born charges found by perturbation theory with r²SCAN.", "The strongest bonds set the cubic forces' share, which says little of a loosely held atom.", "The carriers' medians are weighted by the heat that each mode carries, and that of the free path needn't be the product of the other two. These medians follow whichever modes still carry the heat, so more scattering can raise them.", "Branches are counted from the lowest at each wavevector.", "The phonons' mesh has 75 wavevectors, and a listed mode's share of the heat is that of all its equivalent wavevectors together. The modes nearest Γ also stand for the longer waves that the mesh misses, so their shares, and those of the lowest frequencies, depend on the mesh.", "Tunnelling between branches is in the conductivity, and is left out of the shares of the heat and of the medians.", "An element's sites are numbered in the order in which the structure lists them.", "Wavevectors q are in the reciprocal axes of the conventional cell.", "The remaining notes are on the crystal's structure and ground state.", "The gap in r²SCAN is typically 20 to 30% too narrow, by our tests."], "values": {"conductivity_W_per_m_K": 2.8, "conductivity_by_axis_W_per_m_K": {"a": 3.1, "b": 2.8, "c": 2.6}, "isotopically_pure_conductivity_W_per_m_K": 2.8, "conductivity_in_100_nm_grains_W_per_m_K": 2.0, "conductivity_by_axis_within_one_100_nm_grain_W_per_m_K": {"a": 2.3, "b": 1.9, "c": 1.8}, "frequency_below_which_heat_is_carried_in_100_nm_grains_cm-1": {"50%": 56, "90%": 164}, "percent_of_heat_by_the_lowest_three_branches_in_100_nm_grains": 72, "lattice_thermal_diffusivity_mm2_per_s": 1.2, "isochoric_heat_capacity_MJ_per_m3_K": 2.34, "heat_carriers": {"median_free_path_nm": 44, "median_speed_km_per_s": 3.3, "median_lifetime_ps": 13, "percent_of_heat_capacity_that_carries_half_the_heat": 0.26}, "frequency_below_which_heat_is_carried_cm-1": {"50%": 42, "90%": 123}, "percent_of_heat_by_frequency_cm-1": {"0 to 40": 30, "40 to 60": 35, "60 to 80": 21, "80 to 100": 2, "100 to 120": 2, "120 to 140": 2, "140 to 160": 2, "160 to 180": 1, "180 to 200": 1, "over 200": 5}, "percent_of_heat_by_branch": {"1": 30, "2": 36, "3": 16, "4": 2, "5": 2, "6": 1, "7 to 180": 13}, "modes_that_carry_the_most_heat": [{"branch": 2, "at": "q = (0, 0, 1/3)", "equivalent_wavevectors": 2, "frequency_cm-1": 36, "speed_km_per_s": 3.3, "lifetime_ps": 51, "percent_of_heat": 7.6}, {"branch": 2, "at": "q = (1/5, 1/5, 0)", "equivalent_wavevectors": 4, "frequency_cm-1": 42, "speed_km_per_s": 3.4, "lifetime_ps": 24, "percent_of_heat": 5.6}, {"branch": 3, "at": "q = (0, 1/5, 0)", "equivalent_wavevectors": 2, "frequency_cm-1": 41, "speed_km_per_s": 6.2, "lifetime_ps": 20, "percent_of_heat": 5.5}, {"branch": 2, "at": "q = (0, 1/5, 0)", "equivalent_wavevectors": 2, "frequency_cm-1": 23, "speed_km_per_s": 3.7, "lifetime_ps": 48, "percent_of_heat": 4.6}, {"branch": 2, "at": "q = (0, 1/5, 1/3)", "equivalent_wavevectors": 4, "frequency_cm-1": 42, "speed_km_per_s": 3.2, "lifetime_ps": 20, "percent_of_heat": 4.5}, {"branch": 3, "at": "q = (1/5, 0, 0)", "equivalent_wavevectors": 2, "frequency_cm-1": 61, "speed_km_per_s": 5.9, "lifetime_ps": 9.8, "percent_of_heat": 4.2}, {"branch": 1, "at": "q = (1/5, 0, 0)", "equivalent_wavevectors": 2, "frequency_cm-1": 33, "speed_km_per_s": 3.3, "lifetime_ps": 31, "percent_of_heat": 4.2}, {"branch": 1, "at": "q = (1/5, 1/5, 0)", "equivalent_wavevectors": 4, "frequency_cm-1": 39, "speed_km_per_s": 3.2, "lifetime_ps": 20, "percent_of_heat": 4.1}], "heat_capacity_weighted_anharmonic_linewidth_percent_of_frequency": 3.2, "cubic_forces_at_classical_thermal_displacements_percent_of_harmonic": 15, "four_phonon_percent_of_heat_carrying_phonons_scattering": 12, "tunnelling_percent_of_conductivity": 24}, "structure": {"cell": {"a": 7.359, "b": 10.535, "c": 11.307, "beta": 107.87}, "sites": [["Y", "4e", 0.0841, 0.115, 0.4095], ["Y", "4e", 0.236, 0.6183, 0.7201], ["Y", "4e", 0.2741, 0.1001, 0.7995], ["Y", "4e", 0.4079, 0.6309, 0.058], ["Ga", "4e", 0.0851, 0.6729, 0.3914], ["Ga", "4e", 0.4463, 0.1678, 0.1209], ["O", "4e", 0.0251, 0.5149, 0.3266], ["O", "4e", 0.0351, 0.2345, 0.7478], ["O", "4e", 0.1179, 0.7393, 0.5455], ["O", "4e", 0.1882, 0.0058, 0.6052], ["O", "4e", 0.3136, 0.2356, 0.9719], ["O", "4e", 0.3213, 0.7315, 0.387], ["O", "4e", 0.3342, 0.0009, 0.3915], ["O", "4e", 0.4333, -0.0018, 0.141], ["O", "4e", 0.4783, 0.2467, 0.7688]], "relaxed_in": "r²SCAN", "starting_structure": "a calculated one from the Materials Project"}, "ground_state": {"method": "r²SCAN", "program": "dft", "energy_above_hull_meV_per_atom": 29, "magnetic_order": "none"}, "notes_on_the_results": {"notes": ["The conductivity would be 11% higher without four-phonon scattering, and unchanged in the relaxation-time approximation.", "Our own correction for the longest sound waves, which phono3py's mesh samples poorly, gives 19% of the conductivity.", "The grains' walls are taken to scatter every phonon. The conductivity in grains includes 0.68 W/(m K) of tunnelling, which was calculated again with the walls' scattering added to the modes' widths. The values by axis within one grain include tunnelling.", "Tunnelling isn't calculated again for the mean values without four-phonon scattering and with one isotope of each element, but is held at 0.68 W/(m K).", "By the fitted force constants, the lowest optical mode at Γ is 72 cm⁻¹, with 44% of its kinetic energy on Y (28% on Y3 and 15% on Y2), 41% on Ga (22% on Ga2 and 19% on Ga1) and 15% on O; and the lowest mode of the waves that double the cell, at q = (0, 0, 1/2), is 51 cm⁻¹, with 54% of its kinetic energy on Y (17% on Y3 and 14% on Y2), 25% on Ga (13% on Ga2 and 12% on Ga1) and 21% on O. A mode can be low because its atoms are heavy, so these shares needn't show which atom is held most loosely.", "A separate calculation of its harmonic spectrum, by frozen waves, found no imaginary mode at its own wavevectors."]}, "run_times": {"this_property": ["Drawing of randomly displaced supercells: 13 s on 4 vCPUs (AMD EPYC).", "r²SCAN single point, 74 runs: from 15 s (240 atoms, 1 k-point) to 1.9 min (300 atoms, 4 k-points) on 16 vCPUs, summing to 50 min.", "r²SCAN DFPT permittivity and Born charges with their ground state (60 atoms, 12 k-points, further k-points of its own for the field's response): 83 s on 16 vCPUs (AMD EPYC).", "phono3py and FourPhonon, phonon Boltzmann transport with three-phonon scattering and randomly sampled four-phonon processes, after a fit of force constants to given forces (60 atoms, 75 three-phonon q-points): 31 min on 32 vCPUs (Intel Xeon).", "Together these used 30 vCPU-hours."]}}